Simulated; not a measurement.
{"what": "The passage of one NH₃ molecule from the gas through monolayer h-BN with a six-atom hole (one ring) whose 6 rim atoms each carry one H.", "series": ["Gases through monolayer h-BN with a six-atom hole (one ring) whose 6 rim atoms each carry one H (the gas changes)", "NH₃ through openings in monolayer h-BN (the opening changes)", "NH₃ through sheets with a six-atom hole (one ring) whose 6 rim atoms each carry one H (the sheet changes)"], "method": "Plane-wave PAW DFT in VASP 6.6.1, with Gaussian smearing of 0.01 eV, and a correction of the energy for the cell's dipole. Structures, and every value that names no other method, are from r²SCAN+rVV10 on Γ alone, at its own lattice constant. Structures, paths and vibrations are on quicker settings (450 eV, coarser grids and softer datasets), and the values under energies are single points at 500 eV. At each minimum and top the next lower total moment was tried too. So was the next higher, if the free guest and the empty sheet have that much, if moments were opposed, or if the gap for turning a spin was under 1.2 eV. Where a low-lying state had two or more unpaired electrons on separate atoms, one start with those opposed was tried as well. The values of HSE06+D3(BJ), rev-vdW-DF2, RPBE+D3(0) are single points at those structures, from r²SCAN+rVV10's lowest spin state and any of another total within 0.4 eV, and not their own minima or saddles. D3 is added by the library dftd3, with no three-body term. The periodic cell is neutral, with one guest, and the sheet free-standing, with no substrate or field. Spin is collinear, with no spin–orbit coupling. Energies are static, with no zero-point or thermal terms, except where they say so.", "search": "The learned potential PET-MAD-S 1.6 proposed the structures. It relaxed the gas from 36 random places and turns within the sheet, each at a fixed height and within 3.1 Å of the defect's middle, and from ten above it. From 4 of the lowest of those in which the gas and the sheet stayed whole, it pulled the gas out to both sides, which gave 4 whole ways through. r²SCAN+rVV10 followed the lowest 2 unlike ones from end to end, by our own optimiser: each image was relaxed across the path, with a spring to its proposed place, and the saddles of any highest humps were then converged with no spring. A saddle's order was tested only in the gas's own vibrations. Minima were relaxed in r²SCAN+rVV10 with every atom free and the cell fixed. No way was tried on which the gas comes out in pieces or changes atoms with the sheet, and reactions weren't searched for, so a lower route or minimum may exist.", "lab_check": "This kind missed four of its five marks against measurements, in r²SCAN+rVV10, one of them only for want of two rates. The barriers out of bilayer silica's cage for Ar, Kr and Xe are 1% under, 11% over and 22% over those that we infer from release temperatures on Ru (Zhong et al., Adv. Funct. Mater. 29, 1806583), so their rise from Ar to Xe is 57% too steep. Ten wells on graphene are 19% deeper in all than values scaled from graphite's, and neon's twice as deep. Three wells' heights are within 4%. Of twelve measured limits on rates through perfect sheets, ten are met, and for two we have no rate. We found no measured barrier for a known vacancy, boundary or hole, so those are unchecked.", "known_errors": "The search can miss a lower path or minimum. Eight random cases were searched again, harder and from another seed: seven gave the same within 2 meV, and one a top 16% higher. In cells 1.8 times as large, three cases on graphene and h-BN had tops and wells within 7%. The other functionals are at the main one's lattice constant, so part of their spread is strain. In graphene and h-BN, RPBE gains about 0.8 eV for each Å by which the sheet's bonds lengthen in all, which can be most of a low barrier, and rev-vdW-DF2 a third of that. On the chalcogenides that turns the relaxations' noise into up to 0.01 eV, or all of helium's well. ", "definitions": "Energies count from the free, relaxed gas and the empty sheet, unless they say otherwise. The path runs from above the sheet to below it. A height is that of the gas's centre of mass over the sheet's middle plane, as that lies about the opening. A well is a minimum in which the gas is whole, and none of its atoms lies within 1.2 times their covalent radii's sum of one of the sheet's. A minimum that fails that test counts as bonded, but for a noble gas's. The energy that is simply called the well's is that of the lowest before the path's first hump, or where the faces are alike, of any deeper one after its last, whose mirror image would come first. One within the opening is any between the first and last humps, and can lie outside the sheet. The contacts are the shortest, and the tightest for the atoms' covalent radii, and needn't be whole shells. An element's widening is the mean move, away from the gas and within the sheet's plane, of its atom that is nearest to the gas and any up to 0.3 Å further. A tilt is the angle of the line from its N to the mean of its H from the upward normal.", "empty_sheet": {"cell": "B33N33H6", "lattice_constant_A": 2.498, "faces_are_alike": true, "widest_straight_channel_radius_to_the_nuclei_A": 1.72, "buckling_A": 0.01, "cell_moment_muB": 0, "gap_between_the_cells_levels_at_Γ_eV": {"r²SCAN+rVV10": 4.93, "HSE06+D3(BJ)": 5.62}, "about": "It was relaxed from the lowest form that an earlier search, in our DFT code, had found from starts near the plain cut. One whose atoms have hopped to other sites could be lower.", "largest_move_as_the_opening_relaxed_A": 0.17}, "free_gas": {"bonds_A": ["N–H 1.015", "N–H 1.015", "N–H 1.015"], "moment_muB": 0}, "outcome": "The gas bonds to the opening on its way, so it may stay there, and block it or react further, instead of passing. The search met a minimum in which the gas has bonded to the sheet, whole but with one of the sheet's H in place of one of its own, 0.38 eV under the free gas in r²SCAN+rVV10, which includes any change in the sheet's own form.", "energies": {"top_over_the_free_gas_eV": {"r²SCAN+rVV10": 1.2, "HSE06+D3(BJ)": 1.35, "rev-vdW-DF2": 1.14, "RPBE+D3(0)": 0.96}, "well_over_the_free_gas_eV": {"r²SCAN+rVV10": -0.244, "HSE06+D3(BJ)": -0.208, "rev-vdW-DF2": -0.216, "RPBE+D3(0)": -0.231}, "bonded_minimum_over_the_free_gas_eV": {"r²SCAN+rVV10": -0.38, "HSE06+D3(BJ)": -0.38, "rev-vdW-DF2": -0.36, "RPBE+D3(0)": -0.3}, "top_over_the_well_eV": {"r²SCAN+rVV10": 1.45, "HSE06+D3(BJ)": 1.56, "rev-vdW-DF2": 1.36, "RPBE+D3(0)": 1.19}}, "agreement": {"top_over_the_free_gas": "The 4 functionals span 0.39 eV (33% of r²SCAN+rVV10's value), and agree on the sign.", "well_over_the_free_gas": "The 4 functionals span 0.036 eV (15% of r²SCAN+rVV10's value), and agree on the sign.", "note": "At the top the sheet's bonds are 0.51 Å longer in all than when it is empty. By a fit across our cases, that alone lowers RPBE+D3(0)'s value by about 0.4 eV, as the sheet isn't at its own lattice constant, so the spread here isn't that of the fully relaxed methods."}, "the_gas's_vibrations_per_cm": {"about": "Harmonic, with the sheet held still, and negative where imaginary. Those under about 100 are within the noise.", "free": [1038, 1662, 1664, 3454, 3580, 3582], "at_the_top": [235, 263, 313, 321, 440, 1107, 1651, 1668, 3428, 3537, 3582], "along_the_path": -105}, "what_zero_point_energy_would_add_to_the_top_eV": 0.097, "well_before_the_top": {"height_A": 2.12, "from_the_axis_A": 0.04, "tilt_degrees": 4, "own_bonds_A": ["N–H 1.016", "N–H 1.016", "N–H 1.017"], "closest_contacts_A": ["H to H 2.53", "H to H 2.57", "H to H 2.58", "N to H 2.74", "N to H 2.76", "N to H 2.78", "N to H 2.90", "N to H 2.90", "N to H 2.91"], "bader_charge_e": 0.01, "largest_move_of_a_sheet_atom_A": 0.35, "cell_moment_muB": 0, "gap_between_the_cells_levels_at_Γ_eV": {"r²SCAN+rVV10": 4.96, "HSE06+D3(BJ)": 5.57}}, "bonded_minimum": {"cell_moment_muB": 0, "gap_between_the_cells_levels_at_Γ_eV": {"r²SCAN+rVV10": 4.63, "HSE06+D3(BJ)": 5.17}}, "top_of_the_path": {"height_A": 0.05, "from_the_axis_A": 0.12, "tilt_degrees": 55, "own_bonds_A": ["N–H 1.013", "N–H 1.014", "N–H 1.015"], "closest_contacts_A": ["N to H 1.80", "H to H 1.54", "H to B 2.28"], "bader_charge_e": 0.02, "widening_A": {"H": 0.14, "B": 0.14}, "largest_move_of_a_sheet_atom_A": 1.57, "cell_moment_muB": 0, "gap_between_the_cells_levels_at_Γ_eV": {"r²SCAN+rVV10": 4.8, "HSE06+D3(BJ)": 5.52}, "energy_of_deforming_the_sheet_alone_eV": 0.88}, "path": {"about": "In r²SCAN+rVV10 on the quicker settings, with the smearing's entropy. Here energies count from the first image, in which the gas is already near the sheet, at about -0.10 eV from the free gas. The images include the saddles that were climbed. The others are only roughly relaxed, on springs, and can lie a few per cent over those. Of two humps that mirror each other only one was climbed.", "images_height_A": [3.6, 2.9, 2.35, 1.94, 1.67, 2.02, 2.06, 1.64, 1.14, 0.64, 0.14, 0.05, -0.66, -1.29, -1.8, -2.11, -2.13, -2.01, -1.64, -1.95, -2.36, -2.92, -3.6], "images_eV": [0.0, -0.06, -0.22, -0.28, -0.25, -0.11, -0.12, -0.03, 0.32, 0.96, 1.27, 1.27, 0.74, 0.24, -0.04, -0.12, -0.12, -0.12, -0.26, -0.28, -0.22, -0.04, 0.0], "images_tilt_degrees": [4, 2, 4, 17, 27, 10, 14, 40, 71, 71, 60, 55, 76, 80, 113, 147, 167, 164, 153, 164, 177, 173, 172], "saddles": [{"height_A": 0.05, "eV": 1.27}], "other_paths_tops_eV": [1.27]}, "structures": {"about": "Cartesian positions in Å, from r²SCAN+rVV10, of the guest and then of 24 of the sheet's atoms about its way.", "cell": [[14.99, 0.0, 0.0], [-7.495, 12.982, 0.0], [0.0, 0.0, 14.0]], "empty": ["B -1.25 3.61 0.00", "N 0.00 2.95 0.00", "B 2.50 -2.89 0.00", "N 2.55 -1.47 0.00", "B 2.53 1.46 0.01", "N 3.75 0.73 0.00", "B 1.25 3.61 0.00", "N 2.51 2.88 0.00", "B 3.75 -0.72 0.00", "N -3.75 0.73 0.00", "B -2.50 -2.89 0.00", "N -1.24 -3.61 0.00", "B -3.75 -0.72 0.00", "N -2.55 -1.47 -0.01", "B -2.53 1.46 0.00", "N -2.51 2.88 0.00", "B 0.00 -2.92 0.00", "N 1.24 -3.61 0.00", "H 0.00 -1.72 0.00", "H -1.68 -0.97 -0.01", "H -1.49 0.86 0.00", "H 0.00 1.94 0.00", "H 1.49 0.86 0.01", "H 1.68 -0.97 0.01"], "well_before_the_top": ["N 0.03 0.00 2.00", "H 0.86 -0.49 2.32", "H 0.06 0.93 2.42", "H -0.76 -0.48 2.41", "B -1.25 3.61 0.00", "N 0.00 2.94 0.04", "B 2.50 -2.89 -0.04", "N 2.54 -1.47 -0.02", "B 2.53 1.46 -0.15", "N 3.75 0.73 -0.06", "B 1.25 3.61 0.00", "N 2.51 2.88 -0.04", "B 3.75 -0.72 -0.04", "N -3.75 0.73 -0.03", "B -2.50 -2.89 0.00", "N -1.25 -3.61 -0.03", "B -3.75 -0.72 0.01", "N -2.54 -1.47 0.04", "B -2.53 1.46 -0.13", "N -2.51 2.88 -0.03", "B 0.00 -2.92 -0.14", "N 1.24 -3.61 -0.06", "H 0.00 -1.74 -0.32", "H -1.67 -0.96 0.05", "H -1.51 0.87 -0.31", "H 0.00 1.93 0.05", "H 1.51 0.87 -0.34", "H 1.67 -0.96 -0.02"], "bonded_minimum": ["N -1.87 1.07 -1.70", "H -1.80 0.06 -1.85", "H -2.53 1.45 -2.38", "H -1.56 0.89 0.56", "B -1.27 3.62 0.03", "N -0.01 2.94 0.04", "B 2.49 -2.90 0.04", "N 2.54 -1.48 0.04", "B 2.52 1.45 0.01", "N 3.74 0.72 0.03", "B 1.24 3.61 0.03", "N 2.50 2.88 0.03", "B 3.74 -0.73 0.03", "N -3.76 0.70 -0.02", "B -2.51 -2.90 0.03", "N -1.25 -3.62 0.04", "B -3.78 -0.73 0.03", "N -2.56 -1.48 0.05", "B -2.44 1.40 -0.12", "N -2.50 2.89 -0.02", "B -0.01 -2.93 0.02", "N 1.24 -3.62 0.03", "H -0.01 -1.73 -0.03", "H -1.71 -0.97 0.20", "H -0.97 1.51 -1.85", "H -0.03 1.94 0.20", "H 1.48 0.86 -0.03", "H 1.67 -0.98 0.06"], "top_of_the_path": ["N 0.06 0.17 0.07", "H 0.83 -0.20 0.61", "H -0.66 0.41 0.75", "H -0.32 -0.60 -0.48", "B -1.24 3.60 0.01", "N -0.01 2.94 -0.26", "B 2.50 -2.89 -0.17", "N 2.56 -1.50 -0.50", "B 2.60 1.51 -0.94", "N 3.78 0.73 -0.63", "B 1.24 3.61 -0.38", "N 2.51 2.90 -0.57", "B 3.77 -0.72 -0.50", "N -3.79 0.74 0.58", "B -2.51 -2.92 0.56", "N -1.24 -3.64 0.47", "B -3.78 -0.72 0.61", "N -2.60 -1.51 0.82", "B -2.63 1.56 0.79", "N -2.50 2.89 0.27", "B 0.04 -3.01 0.58", "N 1.25 -3.61 0.08", "H 0.12 -1.98 1.16", "H -1.74 -1.04 1.06", "H -1.77 1.15 1.51", "H 0.02 1.92 -0.32", "H 1.71 1.00 -1.54", "H 1.71 -1.02 -0.77"]}, "run_times": ["r²SCAN+rVV10 relaxations of the perfect sheet's unit in VASP, at eight lattice constants (2 atoms): 412 s on 8 vCPUs (AMD EPYC).", "r²SCAN+rVV10 relaxation in VASP, with any trials of other spin states, 9 runs (72 to 76 atoms): 176 to 631 s each on 16 vCPUs (AMD EPYC, Intel Xeon).", "r²SCAN+rVV10 relaxation in VASP, with any trials of other spin states (4 atoms): 164 s on 8 vCPUs (AMD EPYC).", "a search for resting places and paths, by the learned potential PET-MAD-S 1.6, 2 runs (76 atoms): 1,168 to 1,477 s each on 8 vCPUs (AMD EPYC, Intel Xeon).", "r²SCAN+rVV10 relaxation of one image across its path, in VASP, 46 runs (76 atoms): 171 to 830 s each on 16 vCPUs (AMD EPYC, Intel Xeon).", "r²SCAN+rVV10 search for a saddle in VASP, with the guest's vibrations and any trials of other spin states there, 2 runs (76 atoms): 1,969 to 2,395 s each on 16 vCPUs (AMD EPYC, Intel Xeon).", "single points in VASP, with any trials of other spin states, by r²SCAN+rVV10, rev-vdW-DF2, RPBE+D3(0), 4 runs (72 to 76 atoms): 350 to 670 s each on 16 vCPUs (AMD EPYC).", "single points in VASP, with any trials of other spin states, by r²SCAN+rVV10, HSE06+D3(BJ), 4 runs (72 to 76 atoms): 269 to 311 s each on 32 vCPUs (AMD EPYC, Intel Xeon).", "single points in VASP, with any trials of other spin states, by r²SCAN+rVV10 (72 atoms): 186 s on 16 vCPUs (AMD EPYC).", "the guest's vibrations by finite differences, in r²SCAN+rVV10, in VASP (4 atoms): 1,007 s on 8 vCPUs (AMD EPYC).", "single points in VASP, with any trials of other spin states, by r²SCAN+rVV10, rev-vdW-DF2, RPBE+D3(0) (4 atoms): 170 s on 8 vCPUs (AMD EPYC).", "single points in VASP, with any trials of other spin states, by r²SCAN+rVV10, HSE06+D3(BJ) (4 atoms): 109 s on 8 vCPUs (AMD EPYC).", "single points in VASP, with any trials of other spin states, by r²SCAN+rVV10 (4 atoms): 69 s on 8 vCPUs (AMD EPYC)."]}